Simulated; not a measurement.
{"reaction": "Cu(allyl) → Cu + allyl", "what": "Loss of allyl from (allyl)copper as a radical, in the gas", "ligands": {"allyl": "allyl"}, "about": "Each species is calculated as one uncharged molecule in vacuum, in its lowest form found, whatever its form in a real solid, liquid or vapour. Molecules are chosen to fill series, and some have never been made.", "series": ["Loss of allyl from M(allyl) as a radical, in the gas", "Loss of X from CuX as a radical, in the gas"], "method": {"program": "The DFT code, in Gaussian basis sets, with all electrons and scalar relativity (X2C).", "structures": "Shapes, conformers and spins were searched with the learned potential OrbMol-v2. The lowest few of each spin were then relaxed in PBE0-D3(BJ), which also gave the harmonic vibrations. That used x2c-TZVPPall on C and H, and the energies' basis on other atoms.", "energies": "Single points on those structures, each with a search for lower electronic states, in x2c-TZVPPall (quadruple zeta from K on) with added diffuse functions, and with no counterpoise correction. Open shells are unrestricted, and so is a singlet where that lowers it. Each species has the spin that is lowest in ωB97M-V, which is the main method. ωB97M(2) is a double hybrid. Its second-order term can fail badly for a partly filled d shell, above all in the first row.", "CCSD(T)": "On restricted Hartree–Fock orbitals, in x2c-TZVPPall, plus MP2's change on going to x2c-QZVPPall with added diffuse functions. Hf to Hg instead have cc-pwCVTZ-PP and cc-pwCVQZ-PP, with core potentials. The valence is correlated, with any shells just under it, and the rest is frozen. It isn't extrapolated to a complete basis. Where CCSD(T)'s reference wasn't Hartree–Fock's lowest determinant, both runs of MP2 kept that reference, by maximum overlap. ", "thermal_terms": "An ideal gas at 1 bar, of rigid rotors with PBE0-D3(BJ)'s unscaled harmonic vibrations. The entropy of modes under about 100 cm⁻¹ is damped by Grimme's formula. Only one conformer counts, so entropies and free energies of floppy molecules are rough. All the methods share these terms, and the spin–orbit shift.", "charges_and_bond_orders": "Intrinsic charges and spin populations come from the DFT code's own form of intrinsic atomic orbitals, and bond orders are Wiberg–Mayer indices in similar orbitals.", "spin_orbit_coupling": "Only degenerate radicals' first-order lowering is counted, from their PBE0 orbitals, or for a free atom from the DFT code's built-in PBE atom."}, "check_against_measurements": "This reaction counts as unchecked, as the check had too few cases like it. On 30 measured transition metals' bond enthalpies (nearly all to F, Cl or methyl, and none of them to Zr or Hf), ωB97M-V is off by a mean of 18 kJ/mol (4.8%), and passes the marks that were set beforehand.", "check_of_the_search": "Of 139 random reactions that were searched again, with 2.5 times the effort and other random starts, 0 of 263 species and 2 of 32 saddles came out over 4 kJ/mol lower. The largest fall in a barrier was 41 kJ/mol (13%). The reaction enthalpies moved by a mean of 0.1 kJ/mol (0.04%). That leaves out 1 whose repeat hadn't ended.", "doubts": ["Some of these results are doubtful; see the notes after them."], "products_less_reactants": {"enthalpy_at_298_K_kJ_per_mol": {"ωB97M-V": 176.9, "PBE0-D3(BJ)": 164.8, "r²SCAN-D4": 178.1, "ωB97M(2)": 186.8, "CCSD(T)": 189.8}, "agreement": "The 5 values agree on its sign. They span 25 kJ/mol, or 14% of ωB97M-V's.", "its_parts_kJ_per_mol": {"ωB97M-V electronic energy": 181.8, "spin–orbit shift": 0.0, "PBE0-D3(BJ) zero-point energy": -7.7, "heating to 298 K": 2.8}, "PBE0-D3(BJ)_entropy_at_298_K_J_per_mol_K": 110, "ωB97M-V_Gibbs_energy_at_1_bar_kJ_per_mol": {"298 K": 144, "500 K": 121, "700 K": 98}, "D3(BJ)_dispersion's_part_of_PBE0's_value_kJ_per_mol": 5.7}, "the_broken_bond_in_PBE0-D3(BJ)": {"ligand": "allyl", "binds": "by 1 of its 3 possible donor atoms", "distances_Å": {"Cu–C": [1.901, 2.783, 3.721]}, "sum_of_those_bonds'_orders": 0.97, "relaxed_force_constant_N_per_m": 189, "ligand's_intrinsic_charge_e": -0.33, "ligand's_Bader_charge_e": -0.24, "electronic_energy_to_part_the_unrelaxed_fragments_kJ_per_mol": 219, "their_relaxation_afterwards_kJ_per_mol": {"the rest": 0, "the ligand": -49}}, "ceilings_on_the_rate": {"method": "A rough ceiling, as no path was searched: the equilibrium constant, times the rate at which the two products would rejoin if every collision of hard spheres 5 Å across did so, and at most kT/h. A barrier to rejoining, a change of spin or the need to line up makes the real rate lower, perhaps by powers of ten. It's the forward rate alone, in the high-pressure limit, so a small molecule at a reactor's pressure can be far slower, and a surface far faster. The rates aren't checked against measurements, and an error of 10 kJ/mol changes one 8-fold at 300 °C. The methods share their entropies, whose error can be tenfold too, and isn't in the spread.", "200 °C": {"log10_of_the_rate_per_s": {"ωB97M-V": -3.8, "PBE0-D3(BJ)": -2.5, "r²SCAN-D4": -4.0, "ωB97M(2)": -4.9, "CCSD(T)": -5.3}, "spread_across_methods_in_powers_of_ten": 2.8, "in_ωB97M-V": {"set_by": "the products' parting", "ΔH_kJ_per_mol": 177, "log10_of_the_prefactor_of_exp(−ΔH/RT)_per_s": 15.8}}, "300 °C": {"log10_of_the_rate_per_s": {"ωB97M-V": -0.4, "PBE0-D3(BJ)": 0.7, "r²SCAN-D4": -0.5, "ωB97M(2)": -1.3, "CCSD(T)": -1.6}, "spread_across_methods_in_powers_of_ten": 2.3, "in_ωB97M-V": {"set_by": "the products' parting", "ΔH_kJ_per_mol": 177, "log10_of_the_prefactor_of_exp(−ΔH/RT)_per_s": 15.7}}, "400 °C": {"log10_of_the_rate_per_s": {"ωB97M-V": 1.9, "PBE0-D3(BJ)": 2.9, "r²SCAN-D4": 1.9, "ωB97M(2)": 1.2, "CCSD(T)": 0.9}, "spread_across_methods_in_powers_of_ten": 1.9, "in_ωB97M-V": {"set_by": "the products' parting", "ΔH_kJ_per_mol": 177, "log10_of_the_prefactor_of_exp(−ΔH/RT)_per_s": 15.7}}}, "species": [{"species": "Cu(allyl)", "name": "(allyl)copper", "formula": "C3H5Cu", "spin": "singlet", "spins_tried": ["singlet", "triplet"], "starts_relaxed": {"by the learned potential": 38, "by DFT, until clearly higher": 3}, "in_PBE0-D3(BJ)": {"bonds_to_the_centre": [{"ligand": "allyl", "count": 1, "binds": "by 1 of its 3 possible donor atoms", "distances_Å": {"Cu–C": [1.901, 2.783, 3.721]}, "sum_of_those_bonds'_orders": 0.97, "relaxed_force_constant_N_per_m": 189, "ligand's_intrinsic_charge_e": -0.33}], "centre's_charge_e": {"intrinsic": 0.33, "Bader": 0.24}, "dipole_moment_D": 2.16, "highest_filled_level_eV": -5.78, "orbital_gap_eV": 3.81, "zero_point_energy_kJ_per_mol": 181.5, "entropy_at_298_K_J_per_mol_K": 314, "strongest_harmonic_infrared_bands_[cm⁻¹,km/mol]": [[678, 28], [903, 52], [1031, 40], [1683, 22], [3144, 24]], "atoms_Å": "Cu 0.000 0.000 0.000; C -0.361 -1.843 0.295; C 0.607 -2.683 -0.422; C 0.372 -3.364 -1.545; H -0.291 -1.947 1.381; H -1.391 -2.004 -0.030; H 1.599 -2.751 0.018; H -0.597 -3.334 -2.033; H 1.140 -3.970 -2.008"}}, {"species": "Cu", "name": "copper atom", "formula": "Cu", "spin": "doublet", "⟨S²⟩_in_ωB97M-V": 0.75, "in_PBE0-D3(BJ)": {"centre's_intrinsic_spin_population": 1.0, "dipole_moment_D": 0.0, "highest_filled_level_eV": -5.53, "orbital_gap_eV": 2.73, "zero_point_energy_kJ_per_mol": 0.0, "entropy_at_298_K_J_per_mol_K": 166, "atoms_Å": "Cu 0.000 0.000 0.000"}}, {"species": "allyl", "name": "allyl radical", "formula": "C3H5", "smiles": "[CH2]C=C", "spin": "doublet", "⟨S²⟩_in_ωB97M-V": 0.783}], "notes_on_the_results": {"doubts": ["The DFT code warned of Cu in CCSD(T) (reference not lowest), so that method's value is less sure.", "The DFT code warned of allyl in CCSD(T) (reference not lowest), so that method's value is less sure."]}, "run_times": ["search over shapes, conformers and spins, with the learned potential OrbMol-v2, 2 runs (8 to 9 atoms): 24 to 29 s each on 4 vCPUs (AMD EPYC).", "PBE0-D3(BJ) relaxations and vibrations, in the DFT code, 3 runs (1 to 9 atoms): 16 to 153 s each on 4 vCPUs (AMD EPYC).", "single points in four functionals, with PBE0's charges and bond orders, in the DFT code, 3 runs (1 to 9 atoms): 14 to 185 s each on 4 vCPUs (AMD EPYC).", "CCSD(T) in a triple-zeta basis, and MP2 in a quadruple-zeta one, in the DFT code, 3 runs (8 to 9 atoms): 27 to 53 s each on 8 vCPUs (AMD EPYC).", "CCSD(T) in a triple-zeta basis, and MP2 in a quadruple-zeta one, in the DFT code, 2 runs (1 atoms): 8 to 10 s each on 4 vCPUs (AMD EPYC).", "PBE0-D3(BJ) single points of the two unrelaxed fragments, in the DFT code (1 atoms): 9 s on 4 vCPUs (AMD EPYC)."]}